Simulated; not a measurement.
{"formula": "Tb3Ni19B10", "space_group": "C2/m", "property": "relaxed structure and formation energy", "method": {"name": "r²SCAN", "program": "our DFT code", "known_error": "On compounds of trivalent lanthanides with 4f in the core in our tests, it missed measured volumes by 1.5% and five formation enthalpies by 0.1 eV per atom on average. Its competing phases and elements may have used any of our builds. Put on one zero, their energies agreed within 0.13 meV per atom in nine of ten, but about one magnetic run in fifty ended in another state."}, "notes": ["A learned potential took the relaxation's first steps, and DFT finished it. No distortion of lower symmetry was looked for, except any that an order of spins or orbitals brings, so the crystal may be unstable against one.", "The hull is built from a list of measured and predicted phases of these elements, in the same method. Most of those were relaxed by a learned potential and then loosely by DFT, which in a few left the potential's cell as it was.", "The states at the Fermi level are averaged over about 0.1 eV.", "A label such as Tb1 counts that element's sites, in the structure's order.", "Our list of phases has no other structure of this formula, so none was compared.", "Tb is calculated as trivalent, with its 4f electrons held in the core, so their moment and levels are left out. Its PAW file is pslibrary's, regenerated with an added f projector that was set by agreement with VASP.", "Holding 4f in the core leaves false steps in formation energy from one lanthanide to the next. The energy above the hull mostly cancels these steps. A frozen 4f shell overstates the lanthanides' contraction."], "structure": {"cell": {"a": 13.055, "b": 8.674, "c": 5.732, "beta": 91.45}, "sites": [["Tb", "2a", 0, 0, 0], ["Tb", "4i", 0.3743, 0, 0.6113], ["Ni", "2c", 0, 0, 0.5], ["Ni", "4i", 0.1626, 0, 0.7013], ["Ni", "4i", 0.1838, 0, 0.2701], ["Ni", "4i", 0.3783, 0, 0.1242], ["Ni", "8j", 0.0298, 0.258, 0.6988], ["Ni", "8j", 0.1281, 0.2499, 0.074], ["Ni", "8j", 0.2183, 0.2634, 0.6987], ["B", "4g", 0, 0.3817, 0], ["B", "8j", 0.1182, 0.1814, 0.4303], ["B", "8j", 0.2456, 0.1037, 0.9741]], "relaxed_in": "r²SCAN", "before_relaxation": {"source": "a calculated one from the Materials Project", "space_group": "C2/m", "cell": {"a": 13.153, "b": 8.73, "c": 5.787, "beta": 91.32}, "sites": [["Tb", "2a", 0, 0, 0], ["Tb", "4i", 0.3745, 0, 0.615], ["Ni", "2c", 0, 0, 0.5], ["Ni", "4i", 0.1627, 0, 0.7031], ["Ni", "4i", 0.1821, 0, 0.2709], ["Ni", "4i", 0.3778, 0, 0.127], ["Ni", "8j", 0.0298, 0.2594, 0.6981], ["Ni", "8j", 0.1275, 0.2496, 0.0731], ["Ni", "8j", 0.219, 0.2637, 0.698], ["B", "4g", 0, 0.384, 0], ["B", "8j", 0.1179, 0.1823, 0.4307], ["B", "8j", 0.2458, 0.1034, 0.9753]]}}, "values": {"formation_energy_eV_per_atom": -0.439, "energy_above_hull_meV_per_atom": 11, "band_gap_eV": 0.0, "states_at_fermi_level_per_eV_per_atom": 0.52, "unenhanced_sommerfeld_coefficient_mJ_per_K2_per_mol_of_atoms": 1.22, "density_g_per_cm3": 8.7, "volume_Å3_per_atom": 10.14, "magnetic_order_without_4f_moments": "none", "dimensions_of_bonding": 3, "is_polar": false, "nearest_neighbours_Å": {"B–B": 1.8, "Ni–B": 2.02, "Tb–Ni": 2.76, "Tb–B": 2.78}, "neighbours": {"Tb1": "14 Ni at 2.76 to 2.87 Å", "Tb2": "6 B (2 at 2.78, 2 at 2.85 and 2 at 2.92 Å), 14 Ni at 2.79 to 3.12 Å and 1 Tb at 3.55 Å [1 more Ni at 3.53 Å]", "Ni1": "4 B at 2.25 Å, 8 Ni (2 at 2.39, 4 at 2.54 and 2 at 2.77 Å) and 2 Tb at 2.87 Å", "Ni2": "4 B (2 at 2.08 and 2 at 2.28 Å), 4 Ni (1 at 2.39, 2 at 2.40 and 1 at 2.49 Å) and 2 Tb at 2.76 and 2.82 Å", "Ni3 and Ni4": "4 B at 2.02 to 2.12 Å, 7 Ni at 2.42 to 2.77 Å and 2 Tb at 2.79 to 3.12 Å", "Ni5": "3 B (1 at 2.06, 1 at 2.08 and 1 at 2.16 Å), 7 Ni at 2.39 to 2.83 Å and 3 Tb (1 at 2.86, 1 at 2.95 and 1 at 3.04 Å)", "Ni6": "4 B at 2.06 to 2.13 Å, 6 Ni at 2.37 to 2.54 Å and 2 Tb at 2.76 and 2.82 Å", "Ni7": "4 B (2 at 2.12, 1 at 2.24 and 1 at 2.33 Å), 7 Ni at 2.37 to 2.63 Å and 2 Tb at 2.95 and 3.11 Å", "B1": "6 Ni (2 at 2.04, 2 at 2.06 and 2 at 2.08 Å), 1 B at 2.05 Å and 2 Tb at 2.92 Å", "B2": "8 Ni at 2.02 to 2.33 Å and 1 Tb at 2.78 Å", "B3": "1 B at 1.80 Å, 7 Ni at 2.08 to 2.24 Å and 1 Tb at 2.85 Å"}, "lowest_mixture_of_other_formulas": [{"formula": "TbNi12B6", "space_group": "Cmc2_1", "share_of_atoms": 0.693, "formation_energy_eV_per_atom": -0.405, "structure_is_from": "the Materials Project"}, {"formula": "TbNi2B2", "space_group": "C2/c", "share_of_atoms": 0.182, "formation_energy_eV_per_atom": -0.602, "structure_is_from": "the Materials Project"}, {"formula": "TbNi4B", "space_group": "P6/mmm", "share_of_atoms": 0.125, "formation_energy_eV_per_atom": -0.481, "structure_is_from": "the Materials Project"}], "energy_above_that_mixture_meV_per_atom": 11}, "notes_on_the_results": {"notes": ["The formation energy is relative to hcp Tb (taken without spin, though weak 5d moments would lower that metal by about 20 meV per atom in r²SCAN with 4f frozen), ferromagnetic fcc Ni and α-rhombohedral B.", "The relaxed crystal is itself among the listed phases, one from the Materials Project, and the Materials Project or the COD lists a sample in its space group.", "No lower state came from starting with parallel or opposed spins."]}, "run_times": {"relaxation_and_ground_state": ["The learned potential PET-OMat, first guess at the structure, which DFT may not use (32 atoms): 8 s on 4 vCPUs (AMD EPYC).", "Our DFT code, r²SCAN single point, 17 runs: from 12 s (32 atoms, 96 k-points, light settings) to 85 s (64 atoms, 48 k-points, spin-polarised, light settings) on 16 vCPUs (Intel Xeon), summing to 12 min.", "Our DFT code, r²SCAN relaxation (32 atoms, 120 k-points, 5 steps): 49 s on 16 vCPUs (Intel Xeon).", "Our DFT code, r²SCAN single point with band energies (32 atoms, 147 k-points, bands at 206 k-points): 85 s on 16 vCPUs (Intel Xeon).", "Together these used 3.9 vCPU-hours."]}}